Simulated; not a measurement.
{"fragment": "CH3CHI", "formula": "C2H4I", "covered_by": "CO*, 8 in the cell, or 7.8 a nm²", "face": "Ir(111)", "about": "Part of a network of reactions for the thermal atomic layer deposition of Ir on itself. The slab was cut from the crystal at rev-vdW-DF2's lattice (a = 3.859 Å), and is 11.1 Å thick, with its lowest 67% of atoms held. In rev-vdW-DF2's tests of this slab with Cl, CO and an adatom, a finer k-mesh than the energies' moved an energy of adsorption by up to 0.02 eV (1.0%), a wider cell (where the site was the same) by 0.05 eV (2.3%), and more held layers by 0.06 eV (2.9%), where the percentages are of those energies' mean size.", "method": "Plane-wave PAW DFT in our DFT code. rev-vdW-DF2 made the structures and vibrations, from starts that learned potentials proposed, and r²SCAN+rVV10, optB88-vdW and RPBE are single points on those structures. optB88-vdW is close kin to rev-vdW-DF2, so their agreement shows little. RPBE has no dispersion, so it binds large fragments too weakly, to the slab and to each other. A star marks what is adsorbed. Energies are electronic, with no zero-point energy unless they say so. PET-MAD ran with D3 dispersion. The slab is Ir96, with its lowest 64 atoms held, in a cell of 1.03 nm² by 27.5 Å, with a dipole correction. Its k-mesh is 2×2 shifted for structures and 3×3 shifted for energies, which are extrapolated from a Gaussian smearing of 0.2 eV. Each energy had a search for lower electronic states. rev-vdW-DF2's also tested for a magnet, and the other methods have spin only where it found one. In a bond or a structure the slab's atoms are marked (s) and the layer's (l), and z is from the slab's highest atom under the layer alone. Atoms count as bonded within 1.22 times the sum of their covalent radii plus 0.1 Å, and hollows of different stacking aren't told apart. Wavenumbers are with the slab held still, so by the reduced mass the stretch of a bond to one of its atoms is too low, by up to about half where that atom is much the lighter. The layer is held still too, so the stretch of a heavy atom's bond to one of its light atoms can be several times too low. The layer's copies are spectators, and whatever the equation names is added to them. Every structure has that same count, which stay whole on the slab but are arranged anew, and its energy is taken against the layer alone, as its own search arranged it, which needn't be the lowest way. What is added can squeeze the spectators into the rest of a small cell, which can cost more than on a wide face at this coverage. Only a metal atom that is added, bare or in a complex, may bond to spectators, and not if one of its ligands is their like. Any other bond to one counts as another species, and so as another step. Whether such a layer would form, or last at a process's temperature, isn't tested here.", "the_layer_alone_in_rev-vdW-DF2": {"copies_by_their_bonds": {"C to 1 Ir": 8}}, "known_errors": ["Against 9 binding energies of H, O and small molecules on Ru, Rh and Ir, derived from measurements, the mean absolute error was 0.33 eV (29% of the mean size) in rev-vdW-DF2, 0.49 (43%) in r²SCAN+rVV10, 0.33 (29%) in optB88-vdW and 0.29 (25%) in RPBE. In rev-vdW-DF2, all of them were too strong. RPBE's error is mostly that of NH₃ and two alkanes, which it binds too weakly or not at all. In rev-vdW-DF2, 7 differences between them of over 0.2 eV (0.61 on average) were 25% off, and 100% had the right sign. So rev-vdW-DF2 missed our pass mark (0.2 eV and 25%, with differences under 50% off and 85% right in sign). Trends between faces are barely tested. No measured case had a halogen, a precursor or a large ligand, or was on Mo or a compound.", "That check is of clean faces. Among spectators only two values were checked, water's binding among O on Ru and CO's barrier to burning among O on Rh (with 0.44 of a layer, against the measured 0.5), and the mean absolute error was 0.18 eV (20% of the mean size) in rev-vdW-DF2, 0.33 (37%) in r²SCAN+rVV10, 0.18 (21%) in optB88-vdW and 0.27 (30%) in RPBE. These are too few for a pass.", "A lower arrangement may exist. A fragment that is no step's reactant has seldom had such a start.", "Of 161 random states and tops on covered faces, a search twice as long from another seed found one lower by over 0.1 eV for 29 (18%), by 1.12 eV at most, and only a higher one for 25. It found one for 1 of the 2 that had none.", "In 14 random cases with no spin in the narrower cells, VASP's r²SCAN+rVV10 gave the saddles' heights over their two ends within 0.008 eV of this program's on average (1.0% of their mean size), and 0.04 eV at worst."], "search": "The learned potential PET-MAD relaxed 56 starts, and then 32 changes to the lowest. Some were set aside, as it broke up (24 starts). Another learned potential relaxed the lowest again. DFT relaxed 4 of the proposed structures.", "reaction": "2 CH4(g) + HI(g) → CH3CHI* + 2.5 H2(g)", "its_energy_eV": {"covered": {"rev-vdW-DF2": 1.17, "r²SCAN+rVV10": 1.07, "optB88-vdW": 1.29, "RPBE": 3.54, "range": "2.47 eV, 140% of their mean size (0.22 eV without RPBE)", "signs": "agree"}}, "in_rev-vdW-DF2": {"bonded": "C to 1 Ir; I to 2 Ir", "bonds_to_the_slab_Å": {"C5–Ir(s)": [2.05], "I7–Ir(s)": [2.72, 2.79]}, "own_bonds_Å": {"C1–H2": 1.1, "C1–H3": 1.1, "C1–H4": 1.1, "C1–C5": 1.5, "C5–H6": 1.1, "C5–I7": 2.29}, "bader_charge_e": 0.25, "bader_charges_e": {"C1": 0.03, "H2": 0.03, "H3": 0.03, "H4": 0.02, "C5": -0.22, "H6": 0.05, "I7": 0.3}, "work_function_eV": {"the_layer_alone": 6.23, "with_it": 5.63}, "wavenumbers_cm-1": "65 86 114 119 206 281 294 385 487 922 959 1042 1051 1212 1344 1399 1405 2910 2968 2989 3012", "to_the_nearest_spectators_Å": ["H4–O(l) 2.63", "C5–C(l) 2.91", "I7–O(l) 3.31"], "structure_Å": "C1 0.00 0.00 2.81; H2 0.94 0.58 2.70; H3 -0.27 0.01 3.88; H4 0.22 -1.03 2.51; C5 -1.05 0.63 1.95; H6 -1.46 1.56 2.38; I7 -2.97 -0.59 2.17; Ir(s) -0.91 0.69 -0.10; Ir(s) -2.27 -1.65 -0.24; Ir(s) -3.63 0.67 -0.23; O(l) 2.76 -1.55 2.94; C(l) 0.23 3.24 1.80; O(l) -5.02 -3.18 2.38"}, "notes": ["On the clean face it relaxed to CH3CH* + I*."], "doubts": ["Some of these results are doubtful; see the notes after them."], "notes_on_the_results": {"doubts": ["In rev-vdW-DF2 1 of 4 starts of CH3CHI* didn't stay as they were. The lowest of those became CH3CH* + I*, 0.02 eV above the given state, which may be short-lived."]}, "run_times": ["a search for a fragment's layers with the learned potential PET-MAD (136 atoms): 3,047 s on 16 vCPUs (AMD EPYC).", "anneals by molecular dynamics, and relaxations with a learned potential, and not DFT (112 atoms): 83 s on one shared H100.", "relaxations with a learned potential, and not DFT, 2 runs (112 to 119 atoms): 1 to 2 s each on one shared H100.", "rev-vdW-DF2 relaxation of a slab in our DFT code, 9 runs (112 to 119 atoms): 79 to 733 s each on 16 vCPUs (AMD EPYC, Intel Xeon).", "rev-vdW-DF2 single point on a slab in our DFT code, with a search for lower electronic states, 3 runs (112 to 119 atoms): 47 to 565 s each on 16 vCPUs (AMD EPYC).", "a search for a fragment's poses with the learned potential PET-MAD (103 atoms): 550 s on 16 vCPUs (AMD EPYC).", "a search for a fragment's poses among spectators with the learned potential PET-MAD (119 atoms): 549 s on 16 vCPUs (Intel Xeon).", "r²SCAN+rVV10 single point on a slab in our DFT code, with a search for lower electronic states, 2 runs (112 to 119 atoms): 251 to 358 s each on 16 vCPUs (AMD EPYC).", "optB88-vdW single point on a slab in our DFT code, with a search for lower electronic states, 2 runs (112 to 119 atoms): 72 to 104 s each on 16 vCPUs (AMD EPYC, Intel Xeon).", "RPBE single point on a slab in our DFT code, with a search for lower electronic states, 2 runs (112 to 119 atoms): 49 to 68 s each on 16 vCPUs (AMD EPYC).", "rev-vdW-DF2 force constants of an adsorbate by finite differences in our DFT code, 2 runs (119 atoms): 558 to 633 s each on 16 vCPUs (AMD EPYC, Intel Xeon)."]}